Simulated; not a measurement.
{"formula": "YVCo2Sb2", "space_group": "Pmn2_1", "property": "Bader charges", "method": {"name": "r²SCAN, with Bader's analysis of the density", "program": "our DFT code", "known_error": "In our tests on over 100 crystals, our DFT code's and VASP's mean charges of an element differed by 0.01 e in the median, and by about 0.3 e at most, in perchlorates, where our DFT code's match a calculation with all the electrons."}, "notes": ["Sites are numbered by element in the order of the structure's list, and are given only where an element's atoms differ by 0.05 e or more.", "A Bader charge is not an oxidation state: in a salt it's usually smaller, and in an alloy it also counts how the atoms share the space.", "Our own script averages the atoms' charges, and gives any maximum of the density on a bond between two like atoms of a non-metal or metalloid to those atoms.", "The values leave out spin–orbit coupling.", "The remaining notes are on the crystal's structure and ground state.", "r²SCAN puts the magnetic metals Cr, Fe and Co too low in energy beside many of their compounds, so one that has been made can seem unstable, most of all where that element is among its competing phases."], "caution": "The crystal's structure or ground state is in some doubt; see the notes after the results.", "values": {"mean_charges_e": {"Y": 1.59, "V": 1.08, "Co": -0.77, "Sb": -0.56}, "charges_of_unlike_sites_e": {"Co1": -0.73, "Co2": -0.82, "Sb1": -0.71, "Sb2": -0.41}, "mean_basin_volumes_Å3": {"Y": 15.1, "V": 11.6, "Co": 15.8, "Sb": 26.2}}, "structure": {"cell": {"a": 4.255, "b": 8.574, "c": 6.067}, "sites": [["Y", "2a", 0, 0.1205, 0], ["V", "2a", 0, 0.6178, 0.0255], ["Co", "2a", 0, 0.3943, 0.275], ["Co", "2a", 0, 0.8294, 0.2239], ["Sb", "2a", 0, 0.1454, 0.4991], ["Sb", "2a", 0, 0.6165, 0.5311]], "relaxed_in": "r²SCAN", "starting_structure": "a calculated one from the Open Quantum Materials Database"}, "ground_state": {"method": "r²SCAN", "program": "our DFT code", "energy_above_hull_meV_per_atom": 118, "magnetic_order": "none"}, "notes_on_the_results": {"notes": ["The remaining notes are on the crystal's structure and ground state.", "Without spin–orbit coupling, a narrow gap in r²SCAN of a compound of Sb, Te, Hg or Tl can be too wide as well as too narrow."]}, "run_times": {"this_property": ["Our DFT code, r²SCAN single point with Bader charges (12 atoms, 180 k-points): 97 s on 4 vCPUs (Intel Xeon)."]}}